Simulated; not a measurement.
{"formula": "Sc5As3", "space_group": "P6_3/mcm", "property": "a calculation that gave no result", "of": {"calculation": "magnetocrystalline anisotropy", "settings": {"functional": "r2SCAN", "self-consistent": false}}, "method": {"name": "magnetocrystalline anisotropy, for the crystal as relaxed in r²SCAN", "program": "dft"}, "caution": "The crystal's structure or ground state is in some doubt; see the notes after the results.", "structure": {"cell": {"a": 7.942, "c": 5.678}, "sites": [["Sc", "4d", "1/3", "2/3", 0], ["Sc", "6g", 0.2498, 0, 0.25], ["As", "6g", 0.6159, 0, 0.25]], "relaxed_in": "r²SCAN", "starting_structure": "a calculated one from the Alexandria database"}, "ground_state": {"method": "r²SCAN", "program": "dft", "energy_above_hull_meV_per_atom": 11, "magnetic_order": "antiferromagnetic", "kind_of_order_is_decided_in_this_method": false}, "notes_on_the_results": {"notes": ["The anisotropy is not settled, since the spins' response to spin–orbit coupling could not be solved.", "The remaining notes are on the crystal's structure and ground state.", "The crystal lies 11 meV per atom above another structure of this formula, one from the Materials Project in space group Pnma.", "The magnetic order is undecided, since the lowest states are too close to rank with confidence. DFT often gives a metal weak moments that the real one lacks, so this one's may not be real."]}, "run_times": {"this_calculation": ["r²SCAN single point with force-theorem magnetic anisotropy, stopped by an error (16 atoms, 175 k-points, spin-polarised): 85 s on 16 vCPUs (AMD EPYC)."]}}